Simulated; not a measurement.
{"material": "amorphous P₀.₈Al₀.₂O₂.₃ on GaN", "family": "amorphous insulators on GaN and silicon carbide", "design": {"channel": "GaN", "host": "P", "guest": "Al", "share": 0.2, "nitrogen": 0}, "what": "one periodic stack of amorphous P₀.₈Al₀.₂O₂.₃ and GaN(0001), with two interfaces", "formula": "Al7Ga120H18N120O92P29", "method": "Quenched from the melt with the learned potential PET-MAD, and partly relaxed in r²SCAN with the channel's inner planes held. The barriers use this stack's line-up, HSE06 edges for the channel, and dielectric-dependent PBE0 edges for the vibrating glass. The channel is two mirrored halves, whose backs are capped with hydrogen and face each other across a gap.", "check_against_measurements": {"summary": "Barriers for holes were compared with 18 photoemission values from three groups, mostly of simple oxides on GaN. A change of insulator within one group's values was 0.63 eV off, against 1.03 eV for predicting no change, but among the metal oxides alone it was hardly better than predicting no change. Barriers for electrons failed the same check (1.6 eV off, no better than no change), and oxynitrides, the interface's own dipole and the other properties are unchecked.", "properties": {"barrier for holes": {"bar": "missed, with an error in a change of 0.63 eV, where 0.5 was allowed and predicting no change gives 1.03", "least_change_taken_as_resolved": "0.65 eV"}}, "failed": {"barrier for electrons": "an error in a change of 1.63 eV, against a bar of 0.50 and 1.60 for predicting no change"}}, "known_limit": "Against 12 measured cases on GaN and SiC, ten of this method's conduction edges were within about 0.8 eV, as often high as low. MgO's was about 3 eV too low, and that of an oxide of Al and Ti 1.5 eV too high. So a change in the barrier for electrons between insulators was no better than predicting none.", "caveats": ["By our own rule, a cell is partly crystallised if its cations' strongest Bragg peak is over half a perfect crystal's. Glassy ones have 0.15 to 0.4 of it, and some lie between.", "The hybrid's gaps of these glasses can miss those of real films by about 2 eV either way. Silica's is 9.9 eV against a measured 8.9 (Afanas'ev and Stesmans, 2000), and MgO's barriers on GaN are 2.3 eV for holes and 0.1 for electrons, against a measured 1.2 and 2.8 (Supardan and colleagues, 2019)."], "quench_ps": 13.8, "partly_crystallised": false, "strongest_bragg_peak_of_the_cations": 0.253, "barriers_ev": {"electrons": 6.486, "holes": -0.188}, "r2scan_gap_at_one_k_point_ev": 0.085, "largest_force_left_ev_angstrom": 0.157, "structure_from_learned_potential": {"lattice_angstrom": [[9.567, 5.524, 0.0], [-9.567, 5.524, 0.0], [0.0, 0.0, 47.666]], "sites_fractional": [["Ga", 0.9995, 0.5063, 0.588], ["Ga", 0.1706, 0.8352, 0.5873], ["Ga", 0.9954, 0.0028, 0.5878], ["Ga", 0.1683, 0.3341, 0.5866], ["Ga", 0.3368, 0.6688, 0.5874], ["Ga", 0.3344, 0.1678, 0.588], ["Ga", 0.5032, 0.4998, 0.5881], ["Ga", 0.6695, 0.8322, 0.5869], ["Ga", 0.5106, 0.0048, 0.5897], ["Ga", 0.6657, 0.3368, 0.5874], ["Ga", 0.8266, 0.6613, 0.5884], ["Ga", 0.8338, 0.1728, 0.5869], ["N", 0.1699, 0.6678, 0.5748], ["N", 0.3397, 0.0013, 0.5765], ["N", 0.1652, 0.1651, 0.5752], ["N", 0.3357, 0.5016, 0.5756], ["N", 0.5029, 0.8354, 0.5757], ["N", 0.4962, 0.3313, 0.5739], ["N", 0.6658, 0.6667, 0.5735], ["N", 0.831, 0.0041, 0.5741], ["N", 0.6668, 0.171, 0.5744], ["N", 0.8348, 0.5009, 0.5739], ["N", 0.9991, 0.834, 0.5772], ["N", 0.0031, 0.3397, 0.5757], ["Ga", 0.1669, 0.6663, 0.5337], ["Ga", 0.3352, 0.0007, 0.5345], ["Ga", 0.1667, 0.1661, 0.5338], ["Ga", 0.3346, 0.5005, 0.534], ["Ga", 0.5008, 0.8342, 0.5341], ["Ga", 0.4996, 0.3331, 0.5336], ["Ga", 0.6665, 0.6663, 0.5334], ["Ga", 0.8327, 0.0005, 0.5335], ["Ga", 0.6661, 0.1673, 0.5338], ["Ga", 0.8333, 0.4999, 0.5336], ["Ga", 0.9991, 0.8329, 0.5346], ["Ga", 0.0001, 0.3345, 0.534], ["N", 0.0, 0.5, 0.5207], ["N", 0.1667, 0.8333, 0.5207], ["N", 0.0, 0.0, 0.5207], ["N", 0.1667, 0.3333, 0.5207], ["N", 0.3333, 0.6667, 0.5207], ["N", 0.3333, 0.1667, 0.5207], ["N", 0.5, 0.5, 0.5207], ["N", 0.6667, 0.8333, 0.5207], ["N", 0.5, 0.0, 0.5207], ["N", 0.6667, 0.3333, 0.5207], ["N", 0.8333, 0.6667, 0.5207], ["N", 0.8333, 0.1667, 0.5207], ["Ga", 0.0, 0.5, 0.4797], ["Ga", 0.1667, 0.8333, 0.4797], ["Ga", 0.0, 0.0, 0.4797], ["Ga", 0.1667, 0.3333, 0.4797], ["Ga", 0.3333, 0.6667, 0.4797], ["Ga", 0.3333, 0.1667, 0.4797], ["Ga", 0.5, 0.5, 0.4797], ["Ga", 0.6667, 0.8333, 0.4797], ["Ga", 0.5, 0.0, 0.4797], ["Ga", 0.6667, 0.3333, 0.4797], ["Ga", 0.8333, 0.6667, 0.4797], ["Ga", 0.8333, 0.1667, 0.4797], ["N", 0.1667, 0.6667, 0.4662], ["N", 0.3333, 1.0, 0.4662], ["N", 0.1667, 0.1667, 0.4662], ["N", 0.3333, 0.5, 0.4662], ["N", 0.5, 0.8333, 0.4662], ["N", 0.5, 0.3333, 0.4662], ["N", 0.6667, 0.6667, 0.4662], ["N", 0.8333, 1.0, 0.4662], ["N", 0.6667, 0.1667, 0.4662], ["N", 0.8333, 0.5, 0.4662], ["N", 0.0, 0.8333, 0.4662], ["N", 1.0, 0.3333, 0.4662], ["Ga", 0.1667, 0.6667, 0.4252], ["Ga", 0.3333, 1.0, 0.4252], ["Ga", 0.1667, 0.1667, 0.4252], ["Ga", 0.3333, 0.5, 0.4252], ["Ga", 0.5, 0.8333, 0.4252], ["Ga", 0.5, 0.3333, 0.4252], ["Ga", 0.6667, 0.6667, 0.4252], ["Ga", 0.8333, 1.0, 0.4252], ["Ga", 0.6667, 0.1667, 0.4252], ["Ga", 0.8333, 0.5, 0.4252], ["Ga", 0.0, 0.8333, 0.4252], ["Ga", 1.0, 0.3333, 0.4252], ["N", 0.0, 0.5, 0.4117], ["N", 0.1667, 0.8333, 0.4117], ["N", 0.0, 0.0, 0.4117], ["N", 0.1667, 0.3333, 0.4117], ["N", 0.3333, 0.6667, 0.4117], ["N", 0.3333, 0.1667, 0.4117], ["N", 0.5, 0.5, 0.4117], ["N", 0.6667, 0.8333, 0.4117], ["N", 0.5, 0.0, 0.4117], ["N", 0.6667, 0.3333, 0.4117], ["N", 0.8333, 0.6667, 0.4117], ["N", 0.8333, 0.1667, 0.4117], ["Ga", 0.0, 0.5, 0.3707], ["Ga", 0.1667, 0.8333, 0.3707], ["Ga", 0.0, 0.0, 0.3707], ["Ga", 0.1667, 0.3333, 0.3707], ["Ga", 0.3333, 0.6667, 0.3707], ["Ga", 0.3333, 0.1667, 0.3707], ["Ga", 0.5, 0.5, 0.3707], ["Ga", 0.6667, 0.8333, 0.3707], ["Ga", 0.5, 0.0, 0.3707], ["Ga", 0.6667, 0.3333, 0.3707], ["Ga", 0.8333, 0.6667, 0.3707], ["Ga", 0.8333, 0.1667, 0.3707], ["N", 0.1667, 0.6667, 0.3573], ["N", 0.3333, 1.0, 0.3573], ["N", 0.1667, 0.1667, 0.3573], ["N", 0.3333, 0.5, 0.3573], ["N", 0.5, 0.8333, 0.3573], ["N", 0.5, 0.3333, 0.3573], ["N", 0.6667, 0.6667, 0.3573], ["N", 0.8333, 1.0, 0.3573], ["N", 0.6667, 0.1667, 0.3573], ["N", 0.8333, 0.5, 0.3573], ["N", 0.0, 0.8333, 0.3573], ["N", 1.0, 0.3333, 0.3573], ["H", 0.3333, 1.0, 0.3359], ["H", 0.1667, 0.1667, 0.3359], ["H", 0.3333, 0.5, 0.3359], ["H", 0.5, 0.8333, 0.3359], ["H", 0.6667, 0.6667, 0.3359], ["H", 0.6667, 0.1667, 0.3359], ["H", 0.8333, 0.5, 0.3359], ["H", 0.0, 0.8333, 0.3359], ["H", 1.0, 0.3333, 0.3359], ["Ga", 0.0041, 0.503, 0.0037], ["Ga", 0.1715, 0.8355, 0.0001], ["Ga", 0.0028, 0.0029, 0.998], ["Ga", 0.164, 0.334, 0.0004], ["Ga", 0.3359, 0.6669, 0.0005], ["Ga", 0.336, 0.1619, 0.9983], ["Ga", 0.5001, 0.4966, 0.0003], ["Ga", 0.6712, 0.8296, 0.9994], ["Ga", 0.4983, 0.999, 0.0003], ["Ga", 0.6738, 0.3299, 0.9985], ["Ga", 0.8343, 0.6658, 0.0018], ["Ga", 0.8309, 0.1632, 0.0035], ["N", 0.1726, 0.6708, 0.0145], ["N", 0.3342, 0.9999, 0.0149], ["N", 0.1702, 0.1687, 0.0115], ["N", 0.3333, 0.498, 0.0132], ["N", 0.5055, 0.8335, 0.0122], ["N", 0.5045, 0.33, 0.0114], ["N", 0.6654, 0.6627, 0.014], ["N", 0.8356, 0.9964, 0.0133], ["N", 0.6635, 0.1638, 0.0145], ["N", 0.834, 0.4991, 0.0136], ["N", 0.0026, 0.8359, 0.0123], ["N", 0.9985, 0.3318, 0.0149], ["Ga", 0.1685, 0.6685, 0.0551], ["Ga", 0.3336, 0.0003, 0.0549], ["Ga", 0.1675, 0.1667, 0.0537], ["Ga", 0.3334, 0.4998, 0.0545], ["Ga", 0.5012, 0.834, 0.054], ["Ga", 0.5006, 0.3321, 0.0536], ["Ga", 0.666, 0.6661, 0.0548], ["Ga", 0.8338, 0.9987, 0.0545], ["Ga", 0.6653, 0.1664, 0.055], ["Ga", 0.8324, 0.4992, 0.0548], ["Ga", 0.0012, 0.8346, 0.0541], ["Ga", 0.0002, 0.333, 0.0555], ["N", 0.0, 0.5, 0.0679], ["N", 0.1667, 0.8333, 0.0679], ["N", 0.0, 0.0, 0.0679], ["N", 0.1667, 0.3333, 0.0679], ["N", 0.3333, 0.6667, 0.0679], ["N", 0.3333, 0.1667, 0.0679], ["N", 0.5, 0.5, 0.0679], ["N", 0.6667, 0.8333, 0.0679], ["N", 0.5, 0.0, 0.0679], ["N", 0.6667, 0.3333, 0.0679], ["N", 0.8333, 0.6667, 0.0679], ["N", 0.8333, 0.1667, 0.0679], ["Ga", 0.0, 0.5, 0.109], ["Ga", 0.1667, 0.8333, 0.109], ["Ga", 0.0, 0.0, 0.109], ["Ga", 0.1667, 0.3333, 0.109], ["Ga", 0.3333, 0.6667, 0.109], ["Ga", 0.3333, 0.1667, 0.109], ["Ga", 0.5, 0.5, 0.109], ["Ga", 0.6667, 0.8333, 0.109], ["Ga", 0.5, 0.0, 0.109], ["Ga", 0.6667, 0.3333, 0.109], ["Ga", 0.8333, 0.6667, 0.109], ["Ga", 0.8333, 0.1667, 0.109], ["N", 0.1667, 0.6667, 0.1224], ["N", 0.3333, 1.0, 0.1224], ["N", 0.1667, 0.1667, 0.1224], ["N", 0.3333, 0.5, 0.1224], ["N", 0.5, 0.8333, 0.1224], ["N", 0.5, 0.3333, 0.1224], ["N", 0.6667, 0.6667, 0.1224], ["N", 0.8333, 1.0, 0.1224], ["N", 0.6667, 0.1667, 0.1224], ["N", 0.8333, 0.5, 0.1224], ["N", 0.0, 0.8333, 0.1224], ["N", 1.0, 0.3333, 0.1224], ["Ga", 0.1667, 0.6667, 0.1635], ["Ga", 0.3333, 1.0, 0.1635], ["Ga", 0.1667, 0.1667, 0.1635], ["Ga", 0.3333, 0.5, 0.1635], ["Ga", 0.5, 0.8333, 0.1635], ["Ga", 0.5, 0.3333, 0.1635], ["Ga", 0.6667, 0.6667, 0.1635], ["Ga", 0.8333, 1.0, 0.1635], ["Ga", 0.6667, 0.1667, 0.1635], ["Ga", 0.8333, 0.5, 0.1635], ["Ga", 0.0, 0.8333, 0.1635], ["Ga", 1.0, 0.3333, 0.1635], ["N", 0.0, 0.5, 0.1769], ["N", 0.1667, 0.8333, 0.1769], ["N", 0.0, 0.0, 0.1769], ["N", 0.1667, 0.3333, 0.1769], ["N", 0.3333, 0.6667, 0.1769], ["N", 0.3333, 0.1667, 0.1769], ["N", 0.5, 0.5, 0.1769], ["N", 0.6667, 0.8333, 0.1769], ["N", 0.5, 0.0, 0.1769], ["N", 0.6667, 0.3333, 0.1769], ["N", 0.8333, 0.6667, 0.1769], ["N", 0.8333, 0.1667, 0.1769], ["Ga", 0.0, 0.5, 0.2179], ["Ga", 0.1667, 0.8333, 0.2179], ["Ga", 0.0, 0.0, 0.2179], ["Ga", 0.1667, 0.3333, 0.2179], ["Ga", 0.3333, 0.6667, 0.2179], ["Ga", 0.3333, 0.1667, 0.2179], ["Ga", 0.5, 0.5, 0.2179], ["Ga", 0.6667, 0.8333, 0.2179], ["Ga", 0.5, 0.0, 0.2179], ["Ga", 0.6667, 0.3333, 0.2179], ["Ga", 0.8333, 0.6667, 0.2179], ["Ga", 0.8333, 0.1667, 0.2179], ["N", 0.1667, 0.6667, 0.2314], ["N", 0.3333, 1.0, 0.2314], ["N", 0.1667, 0.1667, 0.2314], ["N", 0.3333, 0.5, 0.2314], ["N", 0.5, 0.8333, 0.2314], ["N", 0.5, 0.3333, 0.2314], ["N", 0.6667, 0.6667, 0.2314], ["N", 0.8333, 1.0, 0.2314], ["N", 0.6667, 0.1667, 0.2314], ["N", 0.8333, 0.5, 0.2314], ["N", 0.0, 0.8333, 0.2314], ["N", 1.0, 0.3333, 0.2314], ["H", 0.3333, 1.0, 0.2528], ["H", 0.1667, 0.1667, 0.2528], ["H", 0.3333, 0.5, 0.2528], ["H", 0.5, 0.8333, 0.2528], ["H", 0.6667, 0.6667, 0.2528], ["H", 0.6667, 0.1667, 0.2528], ["H", 0.8333, 0.5, 0.2528], ["H", 0.0, 0.8333, 0.2528], ["H", 1.0, 0.3333, 0.2528], ["P", 0.505, 0.4943, 0.9298], ["Al", 0.9864, 0.3351, 0.8478], ["O", 0.4901, 0.811, 0.7281], ["O", 0.9049, 0.5852, 0.716], ["O", 0.4715, 0.3722, 0.9133], ["O", 0.3867, 0.5593, 0.7163], ["O", 0.1388, 0.9822, 0.7741], ["O", 0.539, 0.686, 0.7661], ["O", 0.3542, 0.662, 0.962], ["O", 0.2288, 0.2334, 0.8554], ["P", 0.5694, 0.8903, 0.8538], ["P", 0.7766, 0.2356, 0.945], ["O", 0.6361, 0.735, 0.6972], ["P", 0.9638, 0.0099, 0.9285], ["O", 0.9538, 0.1057, 0.7061], ["O", 0.2217, 0.5863, 0.7612], ["P", 0.3408, 0.6438, 0.9304], ["O", 0.4213, 0.5706, 0.9204], ["O", 0.8249, 0.2051, 0.625], ["O", 0.8103, 0.7246, 0.7841], ["O", 0.8739, 0.8565, 0.6654], ["Al", 0.2701, 0.4747, 0.7452], ["O", 0.3328, 0.1231, 0.9602], ["O", 0.6402, 0.0192, 0.8302], ["O", 0.3286, 0.9795, 0.8053], ["O", 0.041, 0.8847, 0.7071], ["O", 0.5828, 0.494, 0.789], ["P", 0.2849, 0.1264, 0.6577], ["O", 0.9599, 0.1926, 0.8721], ["O", 0.8844, 0.8407, 0.9249], ["O", 0.0104, 0.0339, 0.9592], ["P", 0.6893, 0.1102, 0.7564], ["O", 0.6818, 0.1772, 0.6688], ["O", 0.1903, 0.816, 0.6261], ["O", 0.7904, 0.4917, 0.7657], ["O", 0.4282, 0.7427, 0.6788], ["O", 0.7882, 0.6205, 0.6254], ["Al", 0.3095, 0.8601, 0.8887], ["O", 0.6554, 0.3576, 0.6248], ["O", 0.1388, 0.3669, 0.8303], ["O", 0.3821, 0.771, 0.9141], ["P", 0.7059, 0.1069, 0.6447], ["O", 0.7007, 0.1593, 0.9194], ["O", 0.765, 0.0106, 0.6583], ["O", 0.1321, 0.3493, 0.7247], ["O", 0.2632, 0.2575, 0.6672], ["P", 0.5299, 0.8112, 0.7611], ["O", 0.7251, 0.2003, 0.8687], ["O", 0.859, 0.0511, 0.9203], ["P", 0.2694, 0.3837, 0.8456], ["O", 0.7071, 0.8196, 0.6251], ["O", 0.0843, 0.0688, 0.9079], ["O", 0.5742, 0.0121, 0.6273], ["P", 0.1943, 0.3406, 0.6564], ["O", 0.0454, 0.5287, 0.9659], ["O", 0.9888, 0.4837, 0.8612], ["O", 0.5746, 0.1225, 0.7718], ["O", 0.9536, 0.0237, 0.6255], ["P", 0.7755, 0.5008, 0.7315], ["P", 0.2531, 0.6928, 0.7848], ["Al", 0.072, 0.1167, 0.872], ["O", 0.217, 0.9253, 0.8656], ["O", 0.6832, 0.9397, 0.8768], ["Al", 0.4792, 0.138, 0.799], ["O", 0.2411, 0.651, 0.814], ["O", 0.9347, 0.3369, 0.9318], ["O", 0.4108, 0.8199, 0.7766], ["P", 0.3242, 0.6484, 0.6573], ["O", 0.9058, 0.3139, 0.7055], ["O", 0.6469, 0.09, 0.7249], ["P", 0.181, 0.9058, 0.7926], ["O", 0.3036, 0.4999, 0.6627], ["O", 0.4943, 0.484, 0.9619], ["O", 0.6794, 0.5717, 0.7387], ["O", 0.8267, 0.6646, 0.963], ["O", 0.6619, 0.6236, 0.9236], ["O", 0.7263, 0.3241, 0.9605], ["O", 0.331, 0.4923, 0.8671], ["P", 0.5005, 0.704, 0.7077], ["P", 0.7035, 0.1793, 0.8373], ["O", 0.4685, 0.9963, 0.962], ["O", 0.3305, 0.9784, 0.9181], ["P", 0.4223, 0.3861, 0.7914], ["Al", 0.7234, 0.2384, 0.7044], ["P", 0.0762, 0.8605, 0.8516], ["O", 0.0818, 0.8363, 0.8192], ["O", 0.0653, 0.3078, 0.6724], ["P", 0.3344, 0.9902, 0.9495], ["O", 0.0058, 0.5587, 0.6269], ["O", 0.127, 0.9953, 0.6578], ["P", 0.0038, 0.2553, 0.7075], ["O", 0.3619, 0.6858, 0.6271], ["O", 0.5245, 0.4912, 0.6257], ["O", 0.679, 0.3528, 0.7204], ["O", 0.3789, 0.1113, 0.6765], ["O", 0.5374, 0.7628, 0.8386], ["O", 0.9084, 0.5558, 0.9048], ["O", 0.0099, 0.9521, 0.8552], ["P", 0.8256, 0.9265, 0.6431], ["O", 0.3828, 0.4185, 0.8203], ["O", 0.6625, 0.9545, 0.7651], ["O", 0.8007, 0.1443, 0.9658], ["P", 0.0931, 0.6898, 0.6439], ["P", 0.7665, 0.7331, 0.9445], ["O", 0.2033, 0.859, 0.962], ["P", 0.073, 0.4342, 0.9474], ["P", 0.6565, 0.4887, 0.6387], ["O", 0.1699, 0.3283, 0.6254], ["P", 0.7209, 0.5891, 0.7718], ["O", 0.18, 0.5244, 0.9243], ["O", 0.5996, 0.2199, 0.8261], ["O", 0.0105, 0.7336, 0.6635], ["O", 0.1681, 0.7693, 0.7769], ["O", 0.1852, 0.6515, 0.664], ["O", 0.3389, 0.4013, 0.768], ["Al", 0.7861, 0.1079, 0.8912], ["O", 0.4096, 0.2447, 0.7903], ["O", 0.9735, 0.7081, 0.8616], ["O", 0.3143, 0.1493, 0.6264], ["O", 0.4484, 0.9071, 0.8654], ["P", 0.0178, 0.8735, 0.6775], ["O", 0.8359, 0.2134, 0.7615], ["O", 0.1605, 0.6922, 0.8874], ["O", 0.8468, 0.2609, 0.8234], ["P", 0.0053, 0.6011, 0.8809], ["O", 0.1306, 0.3509, 0.9621], ["O", 0.6998, 0.804, 0.9609], ["O", 0.6566, 0.4854, 0.6692]]}, "structure_after_r2scan": {"lattice_angstrom": [[9.567, 5.524, 0.0], [-9.567, 5.524, 0.0], [0.0, 0.0, 47.666]], "sites_fractional": [["Ga", 0.9984, 0.5071, 0.5887], ["Ga", 0.1696, 0.836, 0.5878], ["Ga", 0.9941, 0.0034, 0.5884], ["Ga", 0.167, 0.3343, 0.5873], ["Ga", 0.3346, 0.6678, 0.5882], ["Ga", 0.333, 0.1679, 0.5883], ["Ga", 0.5015, 0.4999, 0.5884], ["Ga", 0.6685, 0.8322, 0.5875], ["Ga", 0.5096, 0.0049, 0.5902], ["Ga", 0.6645, 0.3368, 0.5878], ["Ga", 0.8256, 0.6617, 0.5886], ["Ga", 0.8326, 0.1734, 0.5876], ["N", 0.1689, 0.6684, 0.575], ["N", 0.3389, 0.0016, 0.5765], ["N", 0.1636, 0.1655, 0.5753], ["N", 0.3343, 0.5016, 0.5756], ["N", 0.5012, 0.8347, 0.5762], ["N", 0.4951, 0.3316, 0.5741], ["N", 0.6647, 0.6671, 0.5737], ["N", 0.8297, 0.0045, 0.5743], ["N", 0.6657, 0.1711, 0.5745], ["N", 0.8339, 0.5011, 0.5741], ["N", 0.9981, 0.8347, 0.5773], ["N", 0.0018, 0.3402, 0.576], ["Ga", 0.1668, 0.6663, 0.534], ["Ga", 0.3352, 0.0007, 0.5347], ["Ga", 0.1664, 0.1663, 0.5341], ["Ga", 0.3344, 0.5005, 0.5342], ["Ga", 0.5005, 0.834, 0.5345], ["Ga", 0.4995, 0.3332, 0.5338], ["Ga", 0.6663, 0.6664, 0.5336], ["Ga", 0.8326, 0.0006, 0.5337], ["Ga", 0.666, 0.1673, 0.534], ["Ga", 0.8333, 0.4999, 0.5338], ["Ga", 0.999, 0.8331, 0.5348], ["Ga", 1.0, 0.3346, 0.5343], ["N", 0.0, 0.5, 0.5207], ["N", 0.1667, 0.8333, 0.5207], ["N", 0.0, 0.0, 0.5207], ["N", 0.1667, 0.3333, 0.5207], ["N", 0.3333, 0.6667, 0.5207], ["N", 0.3333, 0.1667, 0.5207], ["N", 0.5, 0.5, 0.5207], ["N", 0.6667, 0.8333, 0.5207], ["N", 0.5, 0.0, 0.5207], ["N", 0.6667, 0.3333, 0.5207], ["N", 0.8333, 0.6667, 0.5207], ["N", 0.8333, 0.1667, 0.5207], ["Ga", 0.0, 0.5, 0.4797], ["Ga", 0.1667, 0.8333, 0.4797], ["Ga", 0.0, 0.0, 0.4797], ["Ga", 0.1667, 0.3333, 0.4797], ["Ga", 0.3333, 0.6667, 0.4797], ["Ga", 0.3333, 0.1667, 0.4797], ["Ga", 0.5, 0.5, 0.4797], ["Ga", 0.6667, 0.8333, 0.4797], ["Ga", 0.5, 0.0, 0.4797], ["Ga", 0.6667, 0.3333, 0.4797], ["Ga", 0.8333, 0.6667, 0.4797], ["Ga", 0.8333, 0.1667, 0.4797], ["N", 0.1667, 0.6667, 0.4662], ["N", 0.3333, 1.0, 0.4662], ["N", 0.1667, 0.1667, 0.4662], ["N", 0.3333, 0.5, 0.4662], ["N", 0.5, 0.8333, 0.4662], ["N", 0.5, 0.3333, 0.4662], ["N", 0.6667, 0.6667, 0.4662], ["N", 0.8333, 1.0, 0.4662], ["N", 0.6667, 0.1667, 0.4662], ["N", 0.8333, 0.5, 0.4662], ["N", 0.0, 0.8333, 0.4662], ["N", 1.0, 0.3333, 0.4662], ["Ga", 0.1667, 0.6667, 0.4252], ["Ga", 0.3333, 1.0, 0.4252], ["Ga", 0.1667, 0.1667, 0.4252], ["Ga", 0.3333, 0.5, 0.4252], ["Ga", 0.5, 0.8333, 0.4252], ["Ga", 0.5, 0.3333, 0.4252], ["Ga", 0.6667, 0.6667, 0.4252], ["Ga", 0.8333, 1.0, 0.4252], ["Ga", 0.6667, 0.1667, 0.4252], ["Ga", 0.8333, 0.5, 0.4252], ["Ga", 0.0, 0.8333, 0.4252], ["Ga", 1.0, 0.3333, 0.4252], ["N", 0.0, 0.5, 0.4117], ["N", 0.1667, 0.8333, 0.4117], ["N", 0.0, 0.0, 0.4117], ["N", 0.1667, 0.3333, 0.4117], ["N", 0.3333, 0.6667, 0.4117], ["N", 0.3333, 0.1667, 0.4117], ["N", 0.5, 0.5, 0.4117], ["N", 0.6667, 0.8333, 0.4117], ["N", 0.5, 0.0, 0.4117], ["N", 0.6667, 0.3333, 0.4117], ["N", 0.8333, 0.6667, 0.4117], ["N", 0.8333, 0.1667, 0.4117], ["Ga", 0.0, 0.5, 0.3707], ["Ga", 0.1667, 0.8333, 0.3707], ["Ga", 0.0, 0.0, 0.3707], ["Ga", 0.1667, 0.3333, 0.3707], ["Ga", 0.3333, 0.6667, 0.3707], ["Ga", 0.3333, 0.1667, 0.3707], ["Ga", 0.5, 0.5, 0.3707], ["Ga", 0.6667, 0.8333, 0.3707], ["Ga", 0.5, 0.0, 0.3707], ["Ga", 0.6667, 0.3333, 0.3707], ["Ga", 0.8333, 0.6667, 0.3707], ["Ga", 0.8333, 0.1667, 0.3707], ["N", 0.1667, 0.6667, 0.3573], ["N", 0.3333, 1.0, 0.3573], ["N", 0.1667, 0.1667, 0.3573], ["N", 0.3333, 0.5, 0.3573], ["N", 0.5, 0.8333, 0.3573], ["N", 0.5, 0.3333, 0.3573], ["N", 0.6667, 0.6667, 0.3573], ["N", 0.8333, 1.0, 0.3573], ["N", 0.6667, 0.1667, 0.3573], ["N", 0.8333, 0.5, 0.3573], ["N", 0.0, 0.8333, 0.3573], ["N", 1.0, 0.3333, 0.3573], ["H", 0.3333, 1.0, 0.3359], ["H", 0.1667, 0.1667, 0.3359], ["H", 0.3333, 0.5, 0.3359], ["H", 0.5, 0.8333, 0.3359], ["H", 0.6667, 0.6667, 0.3359], ["H", 0.6667, 0.1667, 0.3359], ["H", 0.8333, 0.5, 0.3359], ["H", 0.0, 0.8333, 0.3359], ["H", 1.0, 0.3333, 0.3359], ["Ga", 0.0038, 0.5025, 0.0033], ["Ga", 0.1706, 0.8355, 0.0003], ["Ga", 0.0015, 0.0027, 0.9974], ["Ga", 0.1634, 0.3333, 0.0003], ["Ga", 0.335, 0.6665, 0.0], ["Ga", 0.3353, 0.1617, 0.9984], ["Ga", 0.4993, 0.4966, 0.9999], ["Ga", 0.6706, 0.8286, 0.9989], ["Ga", 0.4976, 0.9986, 0.0], ["Ga", 0.6737, 0.3302, 0.9985], ["Ga", 0.8341, 0.6658, 0.0017], ["Ga", 0.8302, 0.1629, 0.0035], ["N", 0.1721, 0.6706, 0.0144], ["N", 0.334, 0.9998, 0.0151], ["N", 0.1691, 0.1679, 0.0116], ["N", 0.3327, 0.4979, 0.0132], ["N", 0.5052, 0.833, 0.012], ["N", 0.5042, 0.3303, 0.0115], ["N", 0.6649, 0.6621, 0.014], ["N", 0.8346, 0.9957, 0.0132], ["N", 0.6627, 0.1633, 0.0146], ["N", 0.8346, 0.4995, 0.0136], ["N", 0.0021, 0.8365, 0.0124], ["N", 0.998, 0.3316, 0.015], ["Ga", 0.1685, 0.6685, 0.0549], ["Ga", 0.3337, 0.0003, 0.0548], ["Ga", 0.1672, 0.1665, 0.0534], ["Ga", 0.3333, 0.4998, 0.0542], ["Ga", 0.5013, 0.8339, 0.0537], ["Ga", 0.5006, 0.3322, 0.0534], ["Ga", 0.6659, 0.6661, 0.0546], ["Ga", 0.8337, 0.9984, 0.0542], ["Ga", 0.665, 0.1663, 0.0548], ["Ga", 0.8326, 0.4994, 0.0547], ["Ga", 0.0011, 0.8348, 0.0539], ["Ga", 0.0002, 0.3331, 0.0553], ["N", 0.0, 0.5, 0.0679], ["N", 0.1667, 0.8333, 0.0679], ["N", 0.0, 0.0, 0.0679], ["N", 0.1667, 0.3333, 0.0679], ["N", 0.3333, 0.6667, 0.0679], ["N", 0.3333, 0.1667, 0.0679], ["N", 0.5, 0.5, 0.0679], ["N", 0.6667, 0.8333, 0.0679], ["N", 0.5, 0.0, 0.0679], ["N", 0.6667, 0.3333, 0.0679], ["N", 0.8333, 0.6667, 0.0679], ["N", 0.8333, 0.1667, 0.0679], ["Ga", 0.0, 0.5, 0.109], ["Ga", 0.1667, 0.8333, 0.109], ["Ga", 0.0, 0.0, 0.109], ["Ga", 0.1667, 0.3333, 0.109], ["Ga", 0.3333, 0.6667, 0.109], ["Ga", 0.3333, 0.1667, 0.109], ["Ga", 0.5, 0.5, 0.109], ["Ga", 0.6667, 0.8333, 0.109], ["Ga", 0.5, 0.0, 0.109], ["Ga", 0.6667, 0.3333, 0.109], ["Ga", 0.8333, 0.6667, 0.109], ["Ga", 0.8333, 0.1667, 0.109], ["N", 0.1667, 0.6667, 0.1224], ["N", 0.3333, 1.0, 0.1224], ["N", 0.1667, 0.1667, 0.1224], ["N", 0.3333, 0.5, 0.1224], ["N", 0.5, 0.8333, 0.1224], ["N", 0.5, 0.3333, 0.1224], ["N", 0.6667, 0.6667, 0.1224], ["N", 0.8333, 1.0, 0.1224], ["N", 0.6667, 0.1667, 0.1224], ["N", 0.8333, 0.5, 0.1224], ["N", 0.0, 0.8333, 0.1224], ["N", 1.0, 0.3333, 0.1224], ["Ga", 0.1667, 0.6667, 0.1635], ["Ga", 0.3333, 1.0, 0.1635], ["Ga", 0.1667, 0.1667, 0.1635], ["Ga", 0.3333, 0.5, 0.1635], ["Ga", 0.5, 0.8333, 0.1635], ["Ga", 0.5, 0.3333, 0.1635], ["Ga", 0.6667, 0.6667, 0.1635], ["Ga", 0.8333, 1.0, 0.1635], ["Ga", 0.6667, 0.1667, 0.1635], ["Ga", 0.8333, 0.5, 0.1635], ["Ga", 0.0, 0.8333, 0.1635], ["Ga", 1.0, 0.3333, 0.1635], ["N", 0.0, 0.5, 0.1769], ["N", 0.1667, 0.8333, 0.1769], ["N", 0.0, 0.0, 0.1769], ["N", 0.1667, 0.3333, 0.1769], ["N", 0.3333, 0.6667, 0.1769], ["N", 0.3333, 0.1667, 0.1769], ["N", 0.5, 0.5, 0.1769], ["N", 0.6667, 0.8333, 0.1769], ["N", 0.5, 0.0, 0.1769], ["N", 0.6667, 0.3333, 0.1769], ["N", 0.8333, 0.6667, 0.1769], ["N", 0.8333, 0.1667, 0.1769], ["Ga", 0.0, 0.5, 0.2179], ["Ga", 0.1667, 0.8333, 0.2179], ["Ga", 0.0, 0.0, 0.2179], ["Ga", 0.1667, 0.3333, 0.2179], ["Ga", 0.3333, 0.6667, 0.2179], ["Ga", 0.3333, 0.1667, 0.2179], ["Ga", 0.5, 0.5, 0.2179], ["Ga", 0.6667, 0.8333, 0.2179], ["Ga", 0.5, 0.0, 0.2179], ["Ga", 0.6667, 0.3333, 0.2179], ["Ga", 0.8333, 0.6667, 0.2179], ["Ga", 0.8333, 0.1667, 0.2179], ["N", 0.1667, 0.6667, 0.2314], ["N", 0.3333, 1.0, 0.2314], ["N", 0.1667, 0.1667, 0.2314], ["N", 0.3333, 0.5, 0.2314], ["N", 0.5, 0.8333, 0.2314], ["N", 0.5, 0.3333, 0.2314], ["N", 0.6667, 0.6667, 0.2314], ["N", 0.8333, 1.0, 0.2314], ["N", 0.6667, 0.1667, 0.2314], ["N", 0.8333, 0.5, 0.2314], ["N", 0.0, 0.8333, 0.2314], ["N", 1.0, 0.3333, 0.2314], ["H", 0.3333, 1.0, 0.2528], ["H", 0.1667, 0.1667, 0.2528], ["H", 0.3333, 0.5, 0.2528], ["H", 0.5, 0.8333, 0.2528], ["H", 0.6667, 0.6667, 0.2528], ["H", 0.6667, 0.1667, 0.2528], ["H", 0.8333, 0.5, 0.2528], ["H", 0.0, 0.8333, 0.2528], ["H", 1.0, 0.3333, 0.2528], ["P", 0.5026, 0.4929, 0.9296], ["Al", 0.9649, 0.3319, 0.8486], ["O", 0.4837, 0.8158, 0.7278], ["O", 0.8956, 0.5919, 0.718], ["O", 0.4622, 0.3677, 0.9137], ["O", 0.3841, 0.563, 0.7174], ["O", 0.1082, 0.9752, 0.7781], ["O", 0.5248, 0.6934, 0.7678], ["O", 0.3528, 0.6591, 0.9618], ["O", 0.2067, 0.2266, 0.8542], ["P", 0.5485, 0.8832, 0.8542], ["P", 0.7772, 0.2374, 0.9451], ["O", 0.6326, 0.7402, 0.6982], ["P", 0.9535, 0.0077, 0.928], ["O", 0.9303, 0.1019, 0.7114], ["O", 0.2067, 0.591, 0.7592], ["P", 0.3396, 0.6426, 0.9301], ["O", 0.4314, 0.5818, 0.9202], ["O", 0.8204, 0.2075, 0.6254], ["O", 0.7898, 0.7189, 0.7875], ["O", 0.87, 0.8613, 0.6663], ["Al", 0.2591, 0.4792, 0.745], ["O", 0.3297, 0.1218, 0.9606], ["O", 0.6197, 0.0126, 0.8312], ["O", 0.3066, 0.9752, 0.8067], ["O", 0.035, 0.8873, 0.7081], ["O", 0.5627, 0.4889, 0.7896], ["P", 0.2811, 0.1282, 0.6578], ["O", 0.9386, 0.1855, 0.8723], ["O", 0.8825, 0.8385, 0.9246], ["O", 0.0009, 0.0319, 0.9589], ["P", 0.6691, 0.1169, 0.7569], ["O", 0.6767, 0.1794, 0.6693], ["O", 0.1864, 0.8195, 0.6265], ["O", 0.7745, 0.4918, 0.767], ["O", 0.4221, 0.7395, 0.6789], ["O", 0.7856, 0.6226, 0.6255], ["Al", 0.29, 0.8519, 0.8894], ["O", 0.6527, 0.3592, 0.6251], ["O", 0.1164, 0.3645, 0.8307], ["O", 0.3717, 0.7689, 0.9144], ["P", 0.702, 0.1095, 0.6454], ["O", 0.6944, 0.1593, 0.9204], ["O", 0.7614, 0.0134, 0.6589], ["O", 0.124, 0.3526, 0.7239], ["O", 0.2648, 0.2625, 0.6669], ["P", 0.5157, 0.8175, 0.7614], ["O", 0.6989, 0.1899, 0.87], ["O", 0.8415, 0.0399, 0.9205], ["P", 0.2461, 0.3785, 0.8458], ["O", 0.7029, 0.8217, 0.6257], ["O", 0.0737, 0.0736, 0.9076], ["O", 0.5705, 0.0136, 0.628], ["P", 0.1813, 0.3339, 0.6572], ["O", 0.0486, 0.5255, 0.9658], ["O", 0.9731, 0.4794, 0.8639], ["O", 0.5514, 0.1251, 0.7721], ["O", 0.9493, 0.0252, 0.6257], ["P", 0.7645, 0.506, 0.7327], ["P", 0.2371, 0.6936, 0.7836], ["Al", 0.0521, 0.1108, 0.8711], ["O", 0.1955, 0.9167, 0.8675], ["O", 0.6587, 0.9312, 0.878], ["Al", 0.4546, 0.135, 0.7996], ["O", 0.2296, 0.6469, 0.8123], ["O", 0.9343, 0.3339, 0.9316], ["O", 0.392, 0.8247, 0.7752], ["P", 0.313, 0.6439, 0.6585], ["O", 0.898, 0.3181, 0.705], ["O", 0.6292, 0.0958, 0.7253], ["P", 0.1576, 0.8986, 0.7946], ["O", 0.2771, 0.4926, 0.6662], ["O", 0.4898, 0.4825, 0.9618], ["O", 0.668, 0.5769, 0.7401], ["O", 0.8303, 0.6659, 0.9632], ["O", 0.6627, 0.6154, 0.9238], ["O", 0.7307, 0.3277, 0.9611], ["O", 0.3025, 0.4791, 0.8689], ["P", 0.4965, 0.7072, 0.7085], ["P", 0.6788, 0.1724, 0.8385], ["O", 0.4652, 0.9955, 0.962], ["O", 0.3245, 0.9776, 0.9183], ["P", 0.4018, 0.3855, 0.7923], ["Al", 0.7153, 0.245, 0.7051], ["P", 0.0552, 0.8503, 0.8534], ["O", 0.063, 0.8198, 0.8216], ["O", 0.0463, 0.2788, 0.6723], ["P", 0.3307, 0.989, 0.9495], ["O", 0.0043, 0.5622, 0.6274], ["O", 0.1226, 0.9991, 0.6589], ["P", 0.9885, 0.252, 0.7095], ["O", 0.3484, 0.6728, 0.6279], ["O", 0.5214, 0.4926, 0.6261], ["O", 0.6696, 0.3598, 0.7205], ["O", 0.3778, 0.113, 0.6757], ["O", 0.5207, 0.7552, 0.8396], ["O", 0.8863, 0.5444, 0.9077], ["O", 0.9887, 0.9419, 0.8564], ["P", 0.8217, 0.9294, 0.6436], ["O", 0.3629, 0.4209, 0.821], ["O", 0.6453, 0.9627, 0.7661], ["O", 0.8005, 0.1456, 0.966], ["P", 0.0889, 0.694, 0.6445], ["P", 0.7664, 0.7292, 0.9441], ["O", 0.2004, 0.8582, 0.9624], ["P", 0.0736, 0.4297, 0.947], ["P", 0.6541, 0.4908, 0.6389], ["O", 0.1651, 0.3333, 0.6259], ["P", 0.7041, 0.5876, 0.7734], ["O", 0.1822, 0.5159, 0.9242], ["O", 0.5722, 0.2098, 0.8276], ["O", 0.0049, 0.7369, 0.6638], ["O", 0.1472, 0.7668, 0.7775], ["O", 0.1804, 0.6594, 0.6651], ["O", 0.321, 0.4038, 0.7688], ["Al", 0.7674, 0.1001, 0.8913], ["O", 0.3837, 0.2418, 0.7921], ["O", 0.9521, 0.7001, 0.8648], ["O", 0.3031, 0.1457, 0.6261], ["O", 0.4237, 0.8945, 0.8651], ["P", 0.0132, 0.8763, 0.6785], ["O", 0.8142, 0.2236, 0.7622], ["O", 0.1377, 0.6868, 0.8919], ["O", 0.8222, 0.2584, 0.8249], ["P", 0.9842, 0.5937, 0.884], ["O", 0.1275, 0.3445, 0.9623], ["O", 0.6973, 0.7975, 0.9608], ["O", 0.6553, 0.4876, 0.6694]]}, "definitions": "The barrier for holes is the channel's valence edge less the insulator's, and that for electrons is the insulator's conduction edge less the channel's. By our own rule, the glass's valence edge passes over one filled level for every 20 anions, which in oxides usually puts it 0.2 to 0.7 eV under the highest, and with nitrogen can put it further. Its conduction edge passes over up to as many empty levels that are spread over fewer than ten atoms.", "run_times": ["r²SCAN and HSE06 on the channel's crystal (4 atoms): 11 s on 16 vCPUs (Intel Xeon).", "melt, quench and vibrations of the glass with PET-MAD, 6 runs (112 atoms): 1,599 to 1,708 s each on 4 vCPUs (AMD EPYC).", "r²SCAN relaxation of the glass in the DFT code, 6 runs (112 atoms): 231 to 1,158 s each on 16 vCPUs (AMD EPYC, Intel Xeon).", "levels of the glass in the DFT code, once with HSE06 and twice with dielectric-dependent PBE0, 6 runs (112 atoms): 265 to 820 s each on 16 vCPUs (AMD EPYC, Intel Xeon).", "melt and quench of the insulator on the channel with PET-MAD, 10 runs (296 atoms): 1,253 to 2,231 s each on 16 vCPUs (AMD EPYC).", "r²SCAN relaxation of the stack in the DFT code, 10 runs (386 atoms): 482 to 1,193 s each on 16 vCPUs (AMD EPYC, Intel Xeon)."]}